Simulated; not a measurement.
{"formula": "FrAgNpSe3", "space_group": "Cmcm", "property": "Mössbauer parameters", "of": {"nucleus": "237Np"}, "method": {"name": "r²SCAN+rVV10", "program": "dft", "known_error": "In our tests its isomer shifts missed 6 measured ones by 6 mm/s on average, of a range of 92."}, "notes": ["The parameters are for atoms at rest. They are calculated with harder PAW data than usual. Velocities are for the γ ray of 59.54 keV. The coupling is eQVzz, for the ground level's tabulated quadrupole moment Q of +3886 mb (Stone, IAEA, INDC(NDS)-0833, 2021).", "The isomer shift is against NpAl₂, from the density at the nucleus by a straight line that is fitted to the measured shifts of 6 sites. So few sites, of which only one is in a metal, make the known error itself unsure. The one of Np(VI) was missed by 16 mm/s when it was left out of the fit. We haven't compared this nucleus's calculated couplings with measured ones.", "Spin–orbit coupling is left out, which can move the gradients at and beside Np. In our tests it moved some heavy elements' by next to nothing, and Bi's in Bi₂Se₃ by over half.", "The gradients are those of the magnetic state, whose order, uneven filling of the orbitals or slight distortion can give a site a gradient or an asymmetry that the structure's symmetry forbids.", "The remaining notes are on the crystal's structure and ground state.", "Nearly all the compounds of Fr from which the hull is built are copies of like elements' compounds, so a missing competing phase is likelier than usual.", "A partly filled 5f shell has several states in r²SCAN, and a calculation can end in one that is up to 0.1 eV per atom above the lowest, with another gap and another ranking of the magnetic orders.", "The ground state's moments on neptunium are the spins alone, without the orbital moments that spin–orbit coupling brings. The real moments on neptunium, and their order, may be quite different, or they may vanish.", "r²SCAN puts the filled 5f levels of neptunium too high and the empty ones too low, so the real gap may be much wider than r²SCAN's.", "With spin–orbit coupling a gap in r²SCAN+rVV10 is usually too narrow, so it needn't be nearer the real one than the gap without.", "r²SCAN+rVV10 can choose the wrong magnetic order, or give one to a crystal that really has none."], "caution": "The crystal's structure or ground state is in some doubt; see the notes after the results.", "values": {"sites": {"Np": {"isomer_shift_mm_per_s": 4, "quadrupole_coupling_mm_per_s": null}}}, "structure": {"cell": {"a": 4.241, "b": 15.947, "c": 10.857}, "sites": [["Fr", "4c", 0, 0.255, 0.25], ["Ag", "4c", 0, 0.5418, 0.25], ["Np", "4a", 0, 0, 0], ["Se", "4c", 0, 0.9429, 0.25], ["Se", "8f", 0, 0.3821, 0.5389]], "relaxed_in": "r²SCAN+rVV10", "starting_structure": "a guess, made by putting other elements into another crystal's structure, with its cell estimated from like compounds, by learned potentials and a fit to DFT's volumes"}, "ground_state": {"method": "r²SCAN+rVV10", "program": "dft", "energy_above_hull_meV_per_atom": 0, "magnetic_order": "antiferromagnetic"}, "notes_on_the_results": {"notes": ["At Np the calculation gives a quadrupole coupling eQVzz of ±19.55 mm/s, from Vzz = ±9.99 and η = 0.99, with Vzz in 10²¹ V/m².", "No quadrupole coupling is given as a value, since the f shell may be partly filled, and this calculation can't be relied on for which of its orbitals are filled.", "No hyperfine field is given, since at Np it usually comes mostly from the 5f electrons' orbital moment, which needs spin–orbit coupling.", "The remaining notes are on the crystal's structure and ground state.", "The ground state's band edges weren't searched for again with spin–orbit coupling, so its gap with that may be too wide."]}, "run_times": {"this_property": ["r²SCAN+rVV10 single point with electric field gradients (24 atoms, 60 k-points, spin-polarised, 800 eV cutoff): 12 min on 32 vCPUs (Intel Xeon)."]}}